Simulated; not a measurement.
{"formula": "NaOsO4", "space_group": "I4_1/a", "property": "magnetic ordering temperature, exchange couplings and magnons", "method": {"name": "r²SCAN linear response, with a classical Monte Carlo", "program": "The DFT code and UppASD 6.0.2", "known_error": "On insulators it came within a fifth of the measured ordering temperature for 10 of 16 in our first test, but within a quarter for only 3 of 11 in a second, where it gave 0.5 to 5 times the measured one."}, "notes": ["The spins are turned slightly, with all the electrons free to relax, and the energy is mapped on E = −Σ J e·e over pairs of unit vectors, so a positive J favours parallel spins.", "The magnons are from linear spin-wave theory without anisotropy.", "The response is on a k-mesh of 245 points, with 132 empty bands and a smearing of 0.05 eV.", "Moments on 4d and 5d elements, here Os, often shrink when they're turned far, which this model leaves out. Of the insulators on which we first tested this response against measurement, only one had such spins.", "The Curie–Weiss temperature is much rougher than an ordering temperature, and can have the wrong sign where couplings compete.", "A coupling's neighbours are the number of such pairs that an atom of its first site has, on average.", "With the same couplings, quantum spins S would have mean-field and Curie–Weiss temperatures (S + 1)/S times as large as these classical ones.", "The values leave out spin–orbit coupling.", "The remaining notes are on the crystal's structure and ground state.", "r²SCAN can choose the wrong magnetic order, or give one to a crystal that really has none."], "caution": "Some of these results are doubtful; see the notes after them.", "structure": {"origin_choice": 2, "cell": {"a": 5.262, "c": 11.786}, "sites": [["Na", "4a", 0, 0.25, 0.125], ["Os", "4b", 0, 0.25, 0.625], ["O", "16f", 0.1545, 0.01, 0.7001]], "relaxed_in": "r²SCAN", "starting_structure": "a calculated one, made by putting other elements into a structure from the Materials Project or the Crystallography Open Database and relaxing it with the learned potential PET-OMat"}, "values": {"neel_temperature_K": 65, "mean_field_temperature_K": 102, "curie_weiss_temperature_K": -101, "model_keeps_the_order": true, "magnon_bandwidth_meV": 71, "fastest_magnon_speed_km_per_s": 32, "slowest_magnon_speed_km_per_s": 17, "mean_spins_with_what_they_induce_μB": {"Os": 0.82}, "chief_couplings": [{"pair": "Os–Os", "distance_Å": 3.95, "neighbours": 4, "spins": "opposed", "J_meV": -6.58}, {"pair": "Os–Os", "distance_Å": 5.26, "neighbours": 4, "spins": "parallel", "J_meV": -0.34}, {"pair": "Os–Os", "distance_Å": 6.97, "neighbours": 8, "spins": "parallel", "J_meV": 0.18}]}, "ground_state": {"method": "r²SCAN", "program": "dft", "energy_above_hull_meV_per_atom": 0, "magnetic_order": "antiferromagnetic"}, "notes_on_the_results": {"notes": ["In this calculation it is an insulator, with a gap of 0.41 eV. That is judged on a k-mesh, between whose points so narrow a gap may close.", "All of one atom's couplings add up to: Os +26.3 meV. In such a sum each counts as positive where it favours this order. The model fades them out between 7 and 14 Å, and each sum is of the faded ones, though the chief couplings are given whole. In the model, parallel spins lie 26 meV per spin above this order, with the structure held.", "In the model this order is stable against every small turn, so no spiral, canting or other order lies lower.", "In our tests this response put near neighbours' couplings up to about 4 meV too far in favour of the order that it started from. With couplings as weak as these, that can decide whether the order is stable, and raise its temperature and its magnons' energies and speeds.", "The remaining notes are on the crystal's structure and ground state.", "In r²SCAN, a gap as narrow as this crystal's is often half the real one, or less."]}, "run_times": {"this_property": ["r²SCAN single point (12 atoms, 5×5×5 k-mesh, spin-polarised, light settings): 21 s on 4 vCPUs (Intel Xeon).", "r²SCAN single point with exchange couplings (12 atoms, 245 k-points, spin-polarised): 4.2 min on 16 vCPUs (Intel Xeon).", "UppASD, classical Heisenberg Monte Carlo temperature scan with the model's ground state and spin waves (2 spins and 146 couplings per cell, supercells of some thousands of spins): 14 s on 16 vCPUs (Intel Xeon).", "Together these used 72 vCPU-minutes."]}}